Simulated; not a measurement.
{"formula": "LiBaScS3", "space_group": "Cmcm", "property": "spin–orbit splittings at the band edges", "method": {"name": "r²SCAN with spin–orbit coupling", "program": "dft", "known_error": "In our tests on 11 semiconductors with no atom heavier than tellurium, r²SCAN's split-off energies were typically 5% under the measured ones (in Carrier and Wei, arXiv:cond-mat/0403409), while its gaps are usually too narrow, and its spin splittings have had only one test against measurement (Sakano et al., arXiv:1205.3005)."}, "notes": ["The bands, and so the gap, were made self-consistent with spin–orbit coupling, with no atom moved.", "The crystal has an inversion, which with time reversal keeps every level twofold, so no band's spins are split.", "Coordinates of k are in the reciprocal axes of the conventional cell.", "The remaining notes are on the crystal's structure and ground state.", "The gap in r²SCAN is typically 20 to 30% too narrow, by our tests."], "caution": "Some of these results are doubtful; see the notes after them.", "structure": {"cell": {"a": 3.965, "b": 13.385, "c": 9.836}, "sites": [["Li", "4c", 0, 0.4702, 0.25], ["Ba", "4c", 0, 0.7442, 0.25], ["Sc", "4a", 0, 0, 0], ["S", "4c", 0, 0.0616, 0.25], ["S", "8f", 0, 0.374, 0.0519]], "relaxed_in": "r²SCAN", "starting_structure": "a calculated one, made by putting other elements into a structure from the Materials Project or the Crystallography Open Database and relaxing it with the learned potential PET-OMat"}, "values": {"r²SCAN_gap_without_the_coupling_eV": 1.82, "r²SCAN_gap_with_the_coupling_eV": 1.8, "valence_top_at": "Γ", "conduction_bottom_at": "zone-boundary point k = (0, 1, 0)", "valence_spin_splitting_meV": 0, "valence_spin_splitting_coefficient_α_eV_Å": 0, "conduction_spin_splitting_meV": 0, "conduction_spin_splitting_coefficient_α_eV_Å": 0}, "ground_state": {"method": "r²SCAN", "program": "dft", "energy_above_hull_meV_per_atom": 3, "magnetic_order": "none"}, "notes_on_the_results": {"notes": ["Without the coupling, the valence edge at Γ has three levels within 198 meV. With it, the second pair of levels there lies 108 meV lower than the first, and the third 243 meV lower. The closest fit to one threefold level has a split-off energy of 121 meV. That doesn't count as a value, since without the coupling another level lies only 174 meV beyond them, and may be among those pairs.", "Without the coupling, the conduction edge isn't a threefold level that lies clear of the other bands, so it gets no split-off energy."]}, "run_times": {"this_property": ["r²SCAN+SOC single point with band energies (12 atoms, 48 k-points, with a search for the band edges over many further k-points): 13 s on 16 vCPUs (Intel Xeon)."]}}